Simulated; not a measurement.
{"formula": "Ga2GeO5", "space_group": "Cmcm", "property": "band gap", "method": {"name": "HSE06, without phonons or spin–orbit coupling, but for the values that name the coupling", "program": "dft"}, "notes": ["HSE06's band edges were sought on its k-mesh, at points where the ground state's bands lie at or near their edges, and where its own levels pointed to a narrower gap. So a place that symmetry doesn't fix is usually taken from those bands, and is only rough.", "Coordinates of k are in the reciprocal axes of the conventional cell."], "values": {"band_gap_eV": 4.55, "gap_type": "indirect", "valence_top_at": "near k = (0.44, 0.78, 0)", "conduction_bottom_at": "Γ", "least_direct_gap_eV": 4.76, "least_direct_gap_at": "Γ", "band_gap_with_spin_orbit_eV": 4.55}, "structure": {"cell": {"a": 3.65, "b": 9.767, "c": 9.594}, "sites": [["Ga", "8f", 0, 0.133, 0.0678], ["Ge", "4c", 0, 0.8149, 0.25], ["O", "4c", 0, 0.2566, 0.25], ["O", "8f", 0, 0.0549, 0.6157], ["O", "8f", 0, 0.3112, 0.589]], "relaxed_in": "r²SCAN", "starting_structure": "a calculated one from the Alexandria database"}, "ground_state": {"method": "r²SCAN", "program": "dft", "energy_above_hull_meV_per_atom": 56, "band_gap_eV": 3.45, "magnetic_order": "none"}, "notes_on_the_results": {"notes": ["Spin–orbit coupling doesn't change the gap in r²SCAN on this structure, and so is taken not to change HSE06's."], "on_the_method": {"known_error": "In our tests on crystals other than halides to which it gave 4 to 6 eV, HSE06 missed 14 measured band gaps by 0.4 eV on average, nearly always too narrow, and 28 edges of absorption by as much, either way."}}, "run_times": {"this_property": ["HSE06 single point with band energies (16 atoms, 30 k-points, bands at 7 k-points): 22 s on 16 vCPUs (AMD EPYC).", "r²SCAN+SOC single point with band energies (16 atoms, 81 k-points, with a search for the band edges over many further k-points): 19 s on 16 vCPUs (AMD EPYC).", "Together these used 11 vCPU-minutes.", "Of these, the runs added for a study of the band edges with spin–orbit coupling (methods run: r²SCAN+SOC) used 5.1 vCPU-minutes.", "A calculation may also rest on runs that weren't added for it."]}}